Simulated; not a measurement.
{"material": "amorphous Si₃₆H₃₅N₂₉ at 2.274 g/cm³", "nominal_atomic_percent": {"H": 35.0, "N": 29.0, "Si": 36.0}, "how_its_cells_were_made": "Learned potentials (NEPs) cooled 6 melts of about 131 atoms (starting temperature 3300 to 3600 K) at 7.1 to 30 K/ps, at the stated density. Of several coolings of each, the amorphous one of lowest energy was annealed by the learned potential PET-MAD. The amorphous ones were 6 from the NEP fitted to PBEsol. VASP, in r²SCAN+rVV10 without spin, then relaxed each glass's atoms at 0 K. Springs hindered gas molecules from forming while it was hot. The density is an input. So fast a quench leaves far more dangling bonds than a real film has, and the composition may really crystallise or unmix.", "cell": "Number 2 of 6. One cell's values scatter about the glass's.", "atoms_in_the_cell": {"H": 46, "N": 38, "Si": 47}, "structure": {"method": "A learned potential's quench, last relaxed in r²SCAN+rVV10 by our DFT code.", "cubic_cell_side_angstrom": 11.151, "positions_angstrom": {"H": [[1.41, 8.96, 7.46], [7.11, 11.01, 0.3], [7.19, 4.78, 6.92], [8.15, 5.51, 10.24], [3.63, 6.23, 6.25], [1.67, 3.39, 1.89], [1.83, 4.71, 3.54], [3.1, 5.7, 8.42], [3.88, 3.05, 1.76], [1.45, 8.85, 2.79], [1.47, 5.92, 6.88], [3.04, 8.81, 10.89], [6.51, 8.63, 10.15], [4.66, 9.72, 9.38], [4.35, 5.35, 1.35], [11.07, 5.17, 0.21], [4.76, 5.28, 10.2], [1.2, 10.21, 0.83], [8.53, 0.76, 9.57], [6.62, 6.49, 8.96], [1.17, 4.2, 8.58], [9.43, 7.72, 9.97], [11.0, 5.02, 2.61], [2.23, 5.5, 10.9], [8.16, 6.52, 7.95], [6.46, 10.88, 9.28], [6.11, 6.44, 6.54], [2.85, 7.98, 7.96], [0.33, 5.95, 4.81], [10.63, 8.27, 4.05], [3.76, 7.21, 10.06], [4.05, 4.03, 5.36], [9.47, 5.83, 3.22], [9.53, 6.76, 1.21], [3.1, 7.21, 1.92], [0.16, 9.76, 5.78], [4.12, 9.11, 6.45], [7.64, 8.13, 0.53], [1.25, 0.98, 2.07], [8.52, 9.7, 9.32], [1.24, 3.26, 10.93], [4.61, 4.38, 7.93], [5.94, 6.73, 0.12], [3.41, 9.06, 1.56], [1.92, 3.67, 5.3], [2.54, 2.45, 7.03]], "N": [[6.13, 1.64, 1.92], [9.78, 0.09, 7.29], [0.47, 6.62, 9.23], [5.89, 2.59, 6.45], [8.9, 3.07, 10.89], [8.86, 6.81, 5.39], [8.24, 8.27, 2.99], [0.89, 7.58, 0.67], [9.93, 9.36, 0.97], [6.71, 8.75, 7.59], [4.39, 1.2, 8.47], [8.2, 10.98, 2.59], [11.08, 2.54, 3.78], [3.63, 0.45, 1.76], [3.63, 10.05, 4.03], [0.25, 9.4, 9.68], [9.95, 1.06, 0.74], [10.53, 10.92, 3.3], [11.09, 2.49, 6.62], [9.16, 4.02, 5.11], [6.63, 3.62, 9.24], [8.51, 2.6, 7.41], [1.46, 0.3, 7.79], [5.95, 3.85, 3.6], [6.9, 0.11, 6.68], [8.77, 1.26, 4.96], [8.54, 2.9, 2.6], [3.97, 0.39, 6.28], [6.03, 6.77, 2.74], [11.0, 1.69, 9.38], [1.72, 1.01, 4.72], [10.05, 8.17, 7.46], [6.1, 8.87, 4.81], [6.75, 4.38, 0.97], [10.17, 5.17, 7.36], [5.8, 9.77, 2.22], [4.36, 1.75, 4.07], [8.74, 9.62, 5.34]], "Si": [[3.82, 6.45, 4.77], [6.75, 0.02, 1.73], [1.62, 6.1, 4.06], [3.4, 0.47, 4.71], [0.64, 0.88, 3.39], [7.62, 4.18, 10.6], [4.47, 1.84, 2.36], [10.09, 9.68, 6.59], [3.81, 2.17, 9.8], [11.1, 1.15, 7.76], [3.36, 9.95, 10.01], [8.42, 1.03, 6.65], [3.75, 7.02, 8.59], [6.99, 3.45, 7.52], [1.41, 1.99, 10.2], [5.1, 3.1, 4.92], [8.85, 8.06, 1.38], [9.27, 6.64, 7.01], [0.33, 9.16, 0.26], [8.98, 10.98, 4.09], [1.56, 9.89, 8.6], [4.29, 8.73, 5.03], [2.95, 1.09, 7.48], [7.07, 9.54, 9.12], [6.15, 5.59, 4.18], [5.95, 7.16, 7.82], [9.52, 1.57, 10.26], [5.4, 1.02, 7.01], [9.62, 2.71, 1.27], [6.85, 3.2, 2.27], [9.28, 2.67, 4.12], [10.59, 8.0, 9.08], [8.49, 5.45, 4.31], [1.02, 2.52, 5.28], [9.75, 3.64, 6.69], [0.91, 6.16, 10.84], [6.97, 9.57, 6.11], [1.68, 7.49, 2.25], [5.74, 5.85, 1.29], [9.21, 8.1, 4.37], [4.09, 10.04, 2.37], [6.5, 8.4, 3.14], [2.99, 0.68, 0.17], [4.96, 4.1, 9.35], [0.28, 3.65, 2.32], [9.69, 10.87, 1.73], [0.63, 5.44, 7.99]]}}, "density": {"method": "It's an input.", "g_per_cm3": 2.27}, "pressure": {"method": "The static pressure at that density, in r²SCAN+rVV10 by our DFT code.", "known_error": "It was within 1.5 GPa of VASP's in 19 films. It depends on the quench, and isn't a prediction of a deposited film's stress.", "gpa": 1.7}, "thermal_conductivity": {"method": "Calculated by the harmonic theory of Allen and Feldman, in r²SCAN+rVV10 without spin, by our plane-wave PAW DFT code. That relaxed the cell's atoms again at its volume, to 0.003 eV/Å, and found its force constants by perturbation theory, at 500 eV and the k-point (¼, ¼, ¼). They were interpolated to 4×4×4 wavevectors. The long-ranged forces of the Born charges are left out in this cell, where the filled and empty levels at that k-point, which may be a defect's, lie within 0.5 eV, and the levels there are smeared by 0.05 eV. A mode's diffusivity sums its couplings to the others by the heat flux, and we gave that sum's delta function a Gaussian's standard deviation of 1.7 meV, which is four spacings of the lower half of the modes. The modes have Bose–Einstein statistics, and the structure is frozen at every temperature. Anharmonicity, the long free paths of sound waves, any electrons' heat and a film's interfaces are left out.", "known_error": "It failed its check, and can read far too low. For 17 films of silicon nitride, silicon and carbon at room temperature, it gave a median 0.7 of the measured value, and 0.4 to 1.0 for eight in ten. It told them apart no better than one constant does. Hydrogenated silicon came out at a third of the measured value, and a bulk diamond-like carbon at under a tenth. Three carbon films read 0.8 to 1.5 at room temperature, and 0.4 to 0.9 at 100 K.", "at_300_k_w_per_m_k": 0.776, "along_x_y_and_z_at_300_k_w_per_m_k": [0.737, 0.809, 0.782], "by_temperature_w_per_m_k": {"100 K": 0.346, "150 K": 0.504, "200 K": 0.62, "250 K": 0.708, "300 K": 0.776, "400 K": 0.869, "500 K": 0.927, "600 K": 0.964}}, "run_times": ["r²SCAN+rVV10 relaxation, perturbation theory and Allen–Feldman sums in our DFT code (131 atoms): 801 s on 16 vCPUs (AMD EPYC)."]}